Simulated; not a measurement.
{"guest": "W", "face": "Ta(110)", "about": "W in place of Ta, from the face inwards. That bears on whether it gathers at the face of a growing film of Ta, or is buried in it.", "method": "Plane-wave PAW DFT in VASP 6.6.1, with its usual datasets at 450 eV. rev-vdW-DF2 made the structures, from the proposals of the learned potential PET-MAD. RPBE, BEEF-vdW and r²SCAN+rVV10 are single points on those, with all lengths scaled to each one's own lattice. The face is an ideal one, in a small cell with no other defect, and energies are electronic unless they say otherwise. The slab is Ta48, 11.6 Å thick with its lowest 16 atoms held, in a cell of 0.62 nm² by 25.2 Å. Its k-mesh is 3×3 for structures and 4×4 shifted for energies, which are extrapolated from a Gaussian smearing of 0.2 eV, and have a dipole correction. The slab's runs have no spin, and each state was tested for a magnet from one start in rev-vdW-DF2. Against rev-vdW-DF2's, lengths are +1.2% in RPBE, +0.7% in BEEF-vdW, +0.1% in r²SCAN+rVV10. The guest is counted from solid W, and the atom that it replaces from solid Ta.", "search": "One Ta atom was replaced in each of 3 of its planes. At each site, PET-MAD relaxed 32 starts up to 1.5 Å off the site, and DFT the lowest one or two that stayed within 2.4 Å of it and left the other atoms on theirs. Any structure in which whole planes of the film had slid was set aside, even if lower, since these values are for the unfaulted film. The guest may be lower between the atoms, on top of the face, or where a neighbour has filled the site, none of which is sought here, and nor is any barrier.", "known_errors": ["Our check against measurements, mostly quoted ones, had only lone atoms in pure metals, with no halogen and only two on a lattice site. It added the interstitials' zero-point energies. For the deepest H's energy against the enthalpy of solution in the bulk, in 14 cases (H), rev-vdW-DF2 was off by a mean 0.11 eV (24% of their mean size), and by 21% in the changes between them, which met our mark. The first figure is 42% in RPBE, 52% in BEEF-vdW and 23% in r²SCAN+rVV10. For the face's state against the deepest, beside the enthalpy of segregation, in 15 cases (C, S, Si and H), rev-vdW-DF2 was off by a mean 0.29 eV (23% of their mean size), and by 56% in the changes between them, which missed our mark. The first figure is 25% in RPBE, 25% in BEEF-vdW and 30% in r²SCAN+rVV10. Those on a lattice site were off by 0.70 eV (50%) and 0.75 eV (79%), against measurements that we had marked beforehand as weak.", "In random samples, the differences between a case's states and tops moved by a mean 0.01 eV (1% of their mean size) and at most 0.10 eV, in 174 cases, with two more k-points each way in rev-vdW-DF2. Lone atoms' formation energies then moved by a mean 0.01 eV (1% of their mean size) and at most 0.14 eV, in 171 cases. The Bader charges' grid wasn't tested.", "Our DFT code, a second code with its own datasets, differed on the energies between states and tops by a mean 0.02 eV (1% of their mean size) and at most 0.14 eV, in 122 cases, and in r²SCAN+rVV10 by a mean 0.02 eV (1% of their mean size) and at most 0.15 eV, in 122 cases. It didn't repeat the formation energies.", "On lattice sites, a larger slab moved those differences in rev-vdW-DF2 by a mean 0.11 eV (13% of their mean size) and at most 0.53 eV, in 18 cases, and the formation energies by a mean 0.09 eV (5% of their mean size) and at most 0.59 eV, in 20 cases.", "Between the atoms, a larger slab moved those differences in rev-vdW-DF2 by a mean 0.08 eV (4% of their mean size) and at most 0.37 eV, in 9 cases, and the formation energies by a mean 0.05 eV (4% of their mean size) and at most 0.20 eV, in 9 cases.", "With three times the starts, on the same potential, 1 of 119 states and 1 of 15 tops were new or over 0.05 eV lower."], "sites": [{"site_under_the_outermost_atoms_Å": 0.0, "the_guest_lies": "in the site", "formation_energy_eV": {"rev-vdW-DF2": 0.18, "RPBE": 0.17, "BEEF-vdW": 0.17, "r²SCAN+rVV10": 0.22, "range": "0.05 eV, 27% of their mean size", "signs": "agree"}, "energy_over_that_at_4.6_Å_eV": {"rev-vdW-DF2": 0.4, "RPBE": 0.36, "BEEF-vdW": 0.37, "r²SCAN+rVV10": 0.43, "range": "0.07 eV, 18% of their mean size", "signs": "agree"}, "in_rev-vdW-DF2": {"move_off_the_site_Å": 0.1, "height_over_the_clean_face's_outermost_atoms_Å": -0.1, "nearest_neighbours_Å": {"Ta": [2.69, 2.69, 2.8, 2.8, 2.8, 2.8, 3.19, 3.19]}, "bader_charge_e": -0.71, "largest_move_of_a_film_atom_Å": 0.06, "it_and_its_neighbours_Å": "W 0.00 0.00 -0.10; Ta -1.34 0.95 -2.24; Ta 1.34 -0.95 -2.24; Ta -2.64 -0.94 0.00; Ta 0.00 2.80 0.00; Ta 0.00 -2.80 0.00; Ta 2.64 0.94 0.00; Ta -1.36 -1.92 -2.26; Ta 1.36 1.92 -2.26"}}, {"site_under_the_outermost_atoms_Å": 2.2, "the_guest_lies": "in the site", "formation_energy_eV": {"rev-vdW-DF2": -0.15, "RPBE": -0.14, "BEEF-vdW": -0.14, "r²SCAN+rVV10": -0.16, "range": "0.02 eV, 14% of their mean size", "signs": "agree"}, "energy_over_that_at_4.6_Å_eV": {"rev-vdW-DF2": 0.06, "RPBE": 0.05, "BEEF-vdW": 0.06, "r²SCAN+rVV10": 0.05, "range": "0.01 eV, of values near zero", "signs": "agree"}, "in_rev-vdW-DF2": {"move_off_the_site_Å": 0.02, "height_over_the_clean_face's_outermost_atoms_Å": -2.26, "nearest_neighbours_Å": {"Ta": [2.72, 2.72, 2.81, 2.81, 2.83, 2.83, 2.83, 2.83, 3.27, 3.27, 3.31, 3.31, 3.32, 3.32]}, "bader_charge_e": -0.68, "largest_move_of_a_film_atom_Å": 0.08, "it_and_its_neighbours_Å": "W 0.00 0.00 -2.26; Ta 1.31 -0.92 -0.06; Ta -1.31 0.92 -0.06; Ta -1.33 0.94 -4.55; Ta 1.33 -0.94 -4.55; Ta -2.67 -0.94 -2.26; Ta 0.00 -2.83 -2.26; Ta 2.67 0.94 -2.26; Ta 0.00 2.83 -2.26; Ta 1.36 1.93 0.00; Ta -1.36 -1.93 0.00; Ta -1.36 -1.92 -4.59; Ta 1.36 1.92 -4.59; Ta -2.71 1.91 -2.26; Ta 2.71 -1.91 -2.26"}}, {"site_under_the_outermost_atoms_Å": 4.6, "the_guest_lies": "in the site", "formation_energy_eV": {"rev-vdW-DF2": -0.22, "RPBE": -0.19, "BEEF-vdW": -0.2, "r²SCAN+rVV10": -0.21, "range": "0.03 eV, 15% of their mean size", "signs": "agree"}, "in_rev-vdW-DF2": {"move_off_the_site_Å": 0.02, "height_over_the_clean_face's_outermost_atoms_Å": -4.6, "nearest_neighbours_Å": {"Ta": [2.82, 2.82, 2.82, 2.82, 2.82, 2.82, 2.82, 2.82, 3.31, 3.31, 3.31, 3.32, 3.33, 3.33]}, "bader_charge_e": -0.77, "largest_move_of_a_film_atom_Å": 0.06, "it_and_its_neighbours_Å": "W 0.00 0.00 -4.60; Ta -2.66 -0.93 -4.59; Ta 0.01 -2.82 -4.59; Ta -1.33 0.94 -2.30; Ta 1.33 -0.94 -2.30; Ta 2.66 0.93 -4.59; Ta -0.01 2.82 -4.59; Ta 1.33 -0.94 -6.90; Ta -1.33 0.94 -6.90; Ta -1.35 -1.91 -2.26; Ta 1.35 1.91 -2.26; Ta -1.35 -1.91 -6.94; Ta 1.35 1.92 -6.94; Ta 2.72 -1.92 -4.59; Ta -2.72 1.92 -4.59"}}], "run_times": ["rev-vdW-DF2 single points on a crystal at several volumes in VASP, 2 runs (1 atoms): 398 to 403 s each on 16 vCPUs (AMD EPYC).", "RPBE single points on a crystal at several volumes in VASP, 2 runs (1 atoms): 21 to 25 s each on 16 vCPUs (AMD EPYC).", "BEEF-vdW single points on a crystal at several volumes in VASP, 2 runs (1 atoms): 228 to 386 s each on 16 vCPUs (AMD EPYC, Intel Xeon).", "r²SCAN+rVV10 single points on a crystal at several volumes in VASP, 2 runs (1 atoms): 94 to 97 s each on 16 vCPUs (AMD EPYC).", "a search with the learned potential PET-MAD, 4 runs (48 atoms): 24 to 36 s each on 16 vCPUs (AMD EPYC, Intel Xeon).", "rev-vdW-DF2 relaxation of a slab in VASP, with the learned potential PET-MAD choosing the steps, 5 runs (48 atoms): 746 to 778 s each on 16 vCPUs (AMD EPYC, Intel Xeon).", "rev-vdW-DF2 single point on a slab in VASP, with Bader's charges by critic2, 4 runs (48 atoms): 394 to 507 s each on 16 vCPUs (AMD EPYC, Intel Xeon).", "RPBE, BEEF-vdW and r²SCAN+rVV10 single points on a slab in VASP, 4 runs (48 atoms): 1,605 to 2,027 s each on 16 vCPUs (AMD EPYC, Intel Xeon).", "rev-vdW-DF2 test for spin in VASP, 4 runs (48 atoms): 1,215 to 1,659 s each on 16 vCPUs (AMD EPYC, Intel Xeon)."]}